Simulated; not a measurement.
{"material": "an amorphous solid of 72.2% SiO₂, 27.8% Na₂O by moles", "nominal_atomic_percent": {"Na": 18.53, "O": 57.4, "Si": 24.07}, "how_its_cells_were_made": "The learned potential PET-MAD-S 1.6 cooled 6 melts of about 98 atoms (starting temperature 3600 to 4200 K) at 79 to 93 K/ps, with its pressure corrected to DFT's, to 45% of their starting temperature, and then to 300 K in a few ps. VASP, in r²SCAN+rVV10 without spin, then relaxed each glass's atoms and volume at 0 K. Springs kept the hot anions from pairing. So fast a quench leaves more disorder than a real glass has, and the composition may really crystallise or unmix.", "cell": "Number 4 of 6. One cell's values scatter about the glass's.", "atoms_in_the_cell": {"Na": 18, "O": 55, "Si": 23}, "structure": {"method": "A learned potential's quench, last relaxed in r²SCAN+rVV10 by our DFT code.", "cubic_cell_side_angstrom": 10.961, "positions_angstrom": {"Na": [[1.88, 8.92, 4.77], [10.06, 8.43, 3.79], [6.42, 2.03, 0.45], [7.58, 6.82, 6.14], [6.43, 0.15, 9.06], [10.39, 5.68, 6.72], [0.54, 1.19, 7.97], [1.34, 6.16, 10.29], [9.19, 8.99, 0.8], [0.34, 5.86, 3.83], [1.34, 3.35, 1.54], [5.39, 3.38, 3.4], [5.65, 2.65, 7.53], [2.67, 4.0, 8.24], [9.25, 9.24, 8.31], [2.09, 3.74, 5.19], [9.16, 3.52, 1.01], [9.2, 0.51, 2.94]], "O": [[6.8, 5.29, 3.49], [8.97, 1.69, 4.97], [7.06, 5.91, 9.77], [5.12, 3.83, 5.53], [9.06, 6.32, 4.44], [3.28, 5.45, 6.37], [4.45, 6.0, 2.84], [1.61, 6.2, 8.15], [1.64, 0.94, 1.88], [0.46, 10.38, 3.76], [8.62, 5.66, 1.77], [2.15, 4.68, 3.23], [4.6, 4.78, 9.73], [2.7, 10.51, 6.5], [4.68, 0.97, 5.62], [3.21, 8.0, 6.68], [9.7, 0.09, 7.04], [8.39, 10.54, 10.0], [2.48, 2.19, 6.86], [2.38, 1.2, 4.42], [10.79, 3.8, 5.48], [6.38, 10.03, 4.67], [7.1, 2.68, 9.38], [3.09, 2.9, 10.62], [5.22, 9.79, 7.0], [9.13, 4.52, 9.05], [10.58, 0.16, 0.3], [0.04, 2.09, 3.44], [1.12, 6.94, 5.6], [8.45, 1.45, 1.03], [5.76, 5.44, 7.5], [8.36, 9.47, 2.93], [9.01, 3.8, 3.47], [2.26, 7.24, 2.37], [3.03, 5.2, 0.8], [6.19, 7.94, 3.12], [4.98, 7.32, 9.12], [3.41, 9.38, 8.87], [8.79, 6.95, 7.96], [7.09, 0.67, 6.64], [4.42, 1.22, 8.97], [10.94, 4.94, 0.78], [5.42, 6.56, 5.24], [1.34, 9.42, 0.88], [4.35, 0.73, 0.62], [3.09, 7.79, 10.93], [9.45, 6.76, 10.5], [8.73, 2.6, 7.32], [5.18, 3.62, 1.21], [3.66, 9.44, 1.98], [5.2, 9.36, 10.8], [2.05, 0.57, 10.29], [6.06, 10.43, 2.13], [9.68, 2.02, 9.7], [10.56, 7.43, 1.84]], "Si": [[8.62, 6.07, 9.27], [4.1, 4.11, 0.2], [10.0, 6.2, 1.03], [3.05, 1.07, 5.92], [4.81, 10.25, 1.16], [2.19, 6.68, 6.75], [2.93, 5.72, 2.36], [3.52, 1.33, 10.25], [8.57, 2.97, 8.89], [9.98, 2.92, 4.47], [5.63, 5.83, 9.07], [5.73, 6.49, 3.64], [5.85, 10.86, 5.93], [9.14, 0.79, 10.72], [6.83, 9.44, 3.21], [3.64, 9.42, 7.27], [1.17, 0.05, 0.6], [1.1, 0.82, 3.46], [8.7, 1.18, 6.51], [4.87, 5.26, 6.11], [8.43, 5.35, 3.36], [4.18, 8.43, 9.92], [2.53, 8.45, 1.35]]}}, "density": {"method": "The volume that VASP's r²SCAN+rVV10 gave after the learned potential's quench.", "known_error": "It was 4% from the measured density (root mean square) in 45 oxide glasses and dense films.", "g_per_cm3": 2.45}, "thermal_conductivity": {"method": "Calculated by the harmonic theory of Allen and Feldman, in r²SCAN+rVV10 without spin, by our plane-wave PAW DFT code. That relaxed the cell's atoms again at its volume, to 0.003 eV/Å, and found its force constants by perturbation theory, at 500 eV and Γ. They were interpolated to 4×4×4 wavevectors, with the long-ranged forces of the Born charges. A mode's diffusivity sums its couplings to the others by the heat flux, and we gave that sum's delta function a Gaussian's standard deviation of 1.3 meV, which is four spacings of the lower half of the modes. The modes have Bose–Einstein statistics, and the structure is frozen at every temperature. Anharmonicity, the long free paths of sound waves, any electrons' heat and a film's interfaces are left out.", "known_error": "It usually reads low, and it failed its check on films. For about 55 bulk oxide glasses at room temperature, it gave a median 0.8 of the measured value, and 0.65 to 1.1 for eight in ten. About a quarter of those were measured as diffusivities, which we multiplied by our own heat capacities. For 19 oxide and nitride films the median was 0.8 too, but that range was 0.5 to 1.6, and it predicted the changes between one laboratory's films no better than assuming none. In–Zn and In–Ga–Zn oxides read 0.45 to 0.75, and no oxide of Hf or Zr could be checked. Other temperatures are nearly unchecked, and the cold values can be much lower still, as Si₃N₄'s was at 100 K.", "at_300_k_w_per_m_k": 0.91, "along_x_y_and_z_at_300_k_w_per_m_k": [0.888, 0.922, 0.922], "by_temperature_w_per_m_k": {"100 K": 0.512, "150 K": 0.677, "200 K": 0.783, "250 K": 0.857, "300 K": 0.91, "400 K": 0.982, "500 K": 1.03, "600 K": 1.06}}, "dielectric_response": {"method": "Perturbation theory in r²SCAN+rVV10 by our DFT code, on a shifted 2×2×2 mesh, with the ions' part from the harmonic modes at Γ. One soft mode can dominate that part in a cell.", "known_error": "These weren't themselves checked against measurements. In 356 oxide cells both constants were a median 2% above those of a method in VASP, whose static constant erred by about 25% against measured oxides. That one was 1.6 to 1.8 times too high for five of nine films with much La or Zr, and only 0.4 to 0.6 of the four highest measured constants, those of Nb₂O₅, SrTa₂O₆, LaLuO₃ and a bismuth borate.", "electronic_dielectric_constant": 2.26, "static_dielectric_constant": 6.6, "mean_born_charges_e": {"Na": 1.06, "O": -1.61, "Si": 3.03}}, "run_times": ["r²SCAN+rVV10 relaxation, perturbation theory with a field and Allen–Feldman sums in our DFT code (96 atoms): 343 s on 16 vCPUs (AMD EPYC)."]}